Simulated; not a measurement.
{"formula": "V3WRu2", "space_group": "P4/mmm", "property": "plasma frequency and Fermi velocity", "method": {"name": "r²SCAN", "program": "The DFT code and BoltzTraP2 26.3.1", "known_error": "In our tests on 28 metals, its plasma frequencies missed the measured ones by 13% in the median and were mostly too high, most of all in the magnets Fe and FeSn, at 1.7 and 2.6 times the measured."}, "notes": ["BoltzTraP2 interpolated the bands from 544 irreducible k-points. The sums over the Fermi surface are at 300 K, without spin–orbit coupling. The plasma frequency is Drude's, unscreened. All electrons are taken to have one mean free path λ, which isn't calculated. Correlations that make electrons heavier are left out.", "These are the figures of the magnetic order that is given, and can change much with that order.", "The remaining notes are on the crystal's structure and ground state.", "r²SCAN can give a metal moments that are too large, or that the real one lacks, and can choose the wrong order."], "structure": {"cell": {"a": 3.012, "c": 9.084}, "sites": [["V", "1a", 0, 0, 0], ["V", "2g", 0, 0, 0.3332], ["W", "1d", 0.5, 0.5, 0.5], ["Ru", "2h", 0.5, 0.5, 0.1647]], "relaxed_in": "r²SCAN", "starting_structure": "a calculated one from the Alexandria database"}, "values": {"plasma_frequency_eV": 4.0, "rms_fermi_velocity_1e5_m_per_s": 3.42, "resistivity_times_mean_free_path_1e-16_ohm_m2": 12.0, "lowest_plasma_frequency_eV": 3.47, "highest_plasma_frequency_eV": 4.24, "resistivity_times_mean_free_path_along_best_axis_1e-16_ohm_m2": 10.5, "resistivity_times_mean_free_path_along_worst_axis_1e-16_ohm_m2": 17.2, "spin_polarisation_of_current_percent": 1}, "ground_state": {"method": "r²SCAN", "program": "dft", "energy_above_hull_meV_per_atom": 29, "magnetic_order": "ferromagnetic"}, "notes_on_the_results": {"notes": ["The plasma frequency is 4.24 eV in the ab plane and 3.47 along c, with a root mean square of 4.00.", "The resistivity times λ is 10.5 × 10⁻¹⁶ Ω m² in the ab plane and 17.2 along c, with a harmonic mean of 12.0.", "The mean plasma frequency is 2.84 eV for the majority spin and 2.82 eV for the minority spin, which add in squares. In these sums the two spins have 0.56 and 0.16 states per eV and atom, with root-mean-square velocities of 2.76 and 5.07 × 10⁵ m/s. With one relaxation time, the current's spin polarisation is 1%, in favour of the majority spin."]}, "run_times": {"this_property": ["r²SCAN single point with band energies (6 atoms, 1,024 k-points, bands at 98 k-points, spin-polarised): 43 s on 4 vCPUs (Intel Xeon).", "r²SCAN single point with band energies, 4 runs (6 atoms, 1,024 k-points, spin-polarised): from 13 s (bands at 234 k-points) to 17 s (bands at 544 k-points) on 16 vCPUs (AMD EPYC), summing to 62 s.", "BoltzTraP2, band interpolation and Boltzmann transport, 3 runs (6 atoms): from 9 s (16 bands, 98 irreducible k-points) to 13 s (18 bands, 544 irreducible k-points) on 4 vCPUs (Intel Xeon), summing to 32 s.", "Together these used 22 vCPU-minutes."]}}